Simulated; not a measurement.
{"material": "amorphous Si₅₆Y₃₆Al₈ oxide", "family": "silicate glasses and oxynitrides", "design": {"base": "Si", "second": "Y", "second_percent": 36, "third": "Al", "third_percent": 8, "fourth": null, "fourth_percent": 0, "nitrogen": 0}, "nominal_atomic_percent": {"Al": 2.88, "O": 64.03, "Si": 20.14, "Y": 12.95}, "method": "The learned potential PET-MAD-S 1.6 cooled 6 melts of about 100 atoms (starting temperature 3500 to 4300 K) at 77 to 94 K/ps, with its pressure corrected to DFT's, to 45% of their starting temperature, and then to 300 K in a few ps. r²SCAN+rVV10 then relaxed each glass's atoms and volume at 0 K. Springs kept the hot anions from pairing. So fast a quench leaves more disorder than a real glass has, and the composition may really crystallise or unmix. VASP then calculated the cells in r²SCAN+rVV10 at one k-point, without spin. A cell counts as relaxed if no force is over 0.15 eV/Å. A learned potential proposes how the ions follow a strain or a field, and directions in which it slides are pinned. That can leave one cell's modulus a fifth too high. The moduli are Voigt's averages, an upper bound. Neighbours are counted within 1.32 times the cation's usual distance to its three nearest anions, and their means are over the cations. The mean bond length averages each kind of bond's median. The formation energy is from the elements' crystals and molecules, whose runs had their own cutoff and k-meshes, with no correction. The electrons' responses are plain r²SCAN's. The spectrum is of independent electrons on a finer mesh, with the empty bands raised by HSE06's shift. Tauc's line is fitted where α is 30,000 to 200,000 per cm, and no gap is given where it ends well below the cells' lowest transitions. The index is at 633 nm, from ε∞ in a finite field, with that spectrum's dispersion.", "check_against_measurements": {"summary": "Against measurements on dense films and bulk glasses of oxides and oxynitrides, this method's mean error, and its root-mean-square error in a change, were: density 1% low and 5% (45 cases); Young's modulus 18% low and 21% (29 cases); index 1% high and 3% (34 cases); dielectric constant κ 3% low and 37% (76 cases); Tauc gap 13% low and 23% (31 cases, and 1 with no value). Over amorphous materials of all sorts, they were 1% high and 2% for 50 bond lengths, and 1% high and 13% for 53 coordination numbers. No formation energy or thermal conductivity was compared.", "properties": {"density": {"bar": "met", "least_change_taken_as_resolved": "12%"}, "Young's modulus": {"bar": "missed, with an error in a change of 21% (23% among films), against a bar of 11% and 64% for predicting no change", "least_change_taken_as_resolved": "26%"}, "refractive index": {"bar": "missed, with an error in a change of 4.1% among films, against a bar of 3.5% and 19% for predicting no change", "least_change_taken_as_resolved": "7%"}, "dielectric constant κ": {"bar": "missed, with an error in a change of 37% (45% among films), against a bar of 15% and 90% for predicting no change", "least_change_taken_as_resolved": "57%"}, "Tauc gap": {"bar": "missed, with an error in a change of 23%, against a bar of 9% and 39% for predicting no change", "least_change_taken_as_resolved": "26%"}, "mean bond length": {"bar": "missed, with an error in a change of 2.7% among films, against a bar of 2% and 22% for predicting no change", "least_change_taken_as_resolved": "4%"}, "mean coordination number": {"bar": "missed, with an error in a change of 13% (15% among films), against a bar of 10% and 69% for predicting no change", "least_change_taken_as_resolved": "17%"}}}, "density_g_per_cm3": {"mean": 3.511, "standard_error": 0.057, "cells": 6}, "youngs_modulus_gpa": {"mean": 87.037, "standard_error": 8.901, "cells": 5}, "refractive_index": {"mean": 1.701, "standard_error": 0.007, "cells": 4}, "static_dielectric_constant": {"mean": 8.974, "standard_error": 0.216, "cells": 4}, "tauc_gap_ev": {"mean": 6.412, "standard_error": 0.097, "cells": 4}, "mean_coordination": {"mean": 4.917, "standard_error": 0.048, "cells": 6}, "mean_bond_length_angstrom": {"mean": 1.969, "standard_error": 0.008, "cells": 6}, "formation_energy_ev_per_atom": {"mean": -3.309, "standard_error": 0.008, "cells": 6}, "reuss_lower_bound_on_youngs_modulus_gpa": 72.239, "neighbours": {"Al": {"O": {"number": 4.111, "median_distance_angstrom": 1.765}}, "O": {"Al": {"number": 0.192, "median_distance_angstrom": 1.765}, "Si": {"number": 1.259, "median_distance_angstrom": 1.627}, "Y": {"number": 1.313, "median_distance_angstrom": 2.327}}, "Si": {"O": {"number": 4.017, "median_distance_angstrom": 1.627}}, "Y": {"O": {"number": 6.5, "median_distance_angstrom": 2.327}}}, "spectrum": {"note": "Near and below the gap it includes the defect states that so fast a quench leaves.", "photon_energy_ev": [5.4, 5.9, 6.4, 6.9, 7.4, 7.9, 8.4, 8.9, 9.4], "epsilon_2": [0.0, 0.007, 0.043, 0.163, 0.468, 1.041, 1.714, 2.243, 2.612]}, "notes_on_the_results": {"remarks": ["Cell 1 gave no elastic constants. They came out unstable, which this method's noise can cause.", "HSE06's highest filled and lowest empty levels at Γ, which may be a defect's, lie 5.53, 5.74, 6.06, 5.59 eV apart in the cells. It puts the six levels on each side of the gap 1.17 eV further apart, on average, than r²SCAN does.", "Tauc's line is fitted to the cells' mean r²SCAN spectrum of independent electrons, raised by that much, where α is 30,000 to 200,000 cm⁻¹. α first reaches 10,000 cm⁻¹ at 6.55 eV and 100,000 cm⁻¹ at 7.50 eV.", "The cells' own indices are 1.687, 1.691, 1.709, 1.717, and those cells' mean density is 3.559 g/cm³."]}, "run_times": ["melt and quench on the learned potential PET-MAD-S 1.6 (with VASP's single points, to correct its pressure), 6 runs (100 to 103 atoms): 6,414 to 7,194 s each on 4 vCPUs (AMD EPYC).", "r²SCAN+rVV10 relaxation in VASP, 6 runs (100 to 103 atoms): 290 to 857 s each on 16 vCPUs (AMD EPYC).", "r²SCAN response to a field in VASP, 4 runs (100 atoms): 995 to 1,734 s each on 16 vCPUs (AMD EPYC, Intel Xeon).", "r²SCAN+rVV10 force constants in VASP, 4 runs (100 atoms): 445 to 740 s each on 16 vCPUs (AMD EPYC).", "r²SCAN+rVV10 elastic constants in VASP, with no result: 1,531 s on 16 vCPUs (AMD EPYC).", "HSE06 levels in VASP, 4 runs (100 atoms): 155 to 245 s each on 16 vCPUs (AMD EPYC).", "r²SCAN optical spectrum in VASP, 4 runs (100 atoms): 671 to 1,006 s each on 16 vCPUs (AMD EPYC).", "r²SCAN+rVV10 elastic constants in VASP, 5 runs (100 to 103 atoms): 727 to 1,277 s each on 16 vCPUs (AMD EPYC)."]}